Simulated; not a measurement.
{"formula": "Na4UHf3S8", "space_group": "R-3m", "property": "Bader charges", "method": {"name": "r²SCAN, with Bader's analysis of the density", "program": "our DFT code", "known_error": "In our tests on over 100 crystals, our DFT code's and VASP's mean charges of an element differed by 0.01 e in the median, and by about 0.3 e at most, in perchlorates, where our DFT code's match a calculation with all the electrons."}, "notes": ["A Bader charge is not an oxidation state: in a salt it's usually smaller, and in an alloy it also counts how the atoms share the space.", "Our own script averages the atoms' charges, and gives any maximum of the density on a bond between two like atoms of a non-metal or metalloid to those atoms.", "Electrons between the atoms, as in an electride, count as an atom's unless the density has a maximum there.", "The values leave out spin–orbit coupling.", "The remaining notes are on the crystal's structure and ground state.", "A partly filled 5f shell has several states in r²SCAN, and a calculation can end in one that is up to 0.1 eV per atom above the lowest, with another gap and another ranking of the magnetic orders. In our tests, r²SCAN's volumes for metals with moments on uranium ran from 4% too small to 7% too large.", "DFT can miss strong correlation in the 5f bands of uranium, so the real states at the Fermi level may be quite different.", "r²SCAN can give a metal moments that are too large, or that the real one lacks, and can choose the wrong order."], "caution": "The crystal's structure or ground state is in some doubt; see the notes after the results.", "values": {"mean_charges_e": {"Na": 0.86, "U": 1.85, "Hf": 2.0, "S": -1.41}, "mean_basin_volumes_Å3": {"Na": 8.9, "U": 19.8, "Hf": 13.5, "S": 28.6}}, "structure": {"cell": {"a": 7.445, "c": 20.282}, "sites": [["Na", "3a", 0, 0, 0], ["Na", "9e", 0.5, 0, 0], ["U", "3b", 0, 0, 0.5], ["Hf", "9d", 0.5, 0, 0.5], ["S", "6c", 0, 0, 0.2398], ["S", "18h", 0.1582, 0.8418, 0.0906]], "relaxed_in": "r²SCAN", "starting_structure": "a calculated one from the Alexandria database"}, "ground_state": {"method": "r²SCAN", "program": "our DFT code", "energy_above_hull_meV_per_atom": 45, "magnetic_order": "antiferromagnetic"}, "notes_on_the_results": {"notes": ["The remaining notes are on the crystal's structure and ground state.", "The ground state's moments on uranium are the spins alone, without the orbital moments that spin–orbit coupling brings. The real moments on uranium, and their order, may be quite different, and in many such metals they vanish."]}, "run_times": {"this_property": ["Our DFT code, r²SCAN single point with Bader charges (32 atoms, 336 k-points, spin-polarised): 8.3 min on 16 vCPUs (Intel Xeon)."]}}